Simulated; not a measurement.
{"formula": "Ba2Ta15O32", "space_group": "R-3", "property": "phonon spectrum", "method": {"name": "harmonic phonons by finite displacements in r²SCAN", "program": "The DFT code for the forces and phonopy 4.13 for the interpolation, with our own scripts for the force constants and sums", "known_error": "In our tests on crystals that r²SCAN makes metals without moments, the entropy at 298 K was typically 2% from the measured one and at worst 13% too low (13 crystals), the highest optical frequency at Γ, without any longitudinal shift, typically 4% and at worst 14% (14), and the zone's boundary wasn't tested."}, "notes": ["The force constants are from frozen waves at 4 distinct wavevectors, on a superlattice that is at least 15 Å across.", "The electrons are smeared by 0.15 eV, which weakens any anomaly that comes from the Fermi surface.", "The sums over the modes are given whether or not the crystal survives to each temperature, and leave out anharmonicity, thermal expansion and the electrons' part.", "The k-points can move a metal's low modes far: in our tests a denser mesh raised one by half in one metal, and made a large imaginary one real in another.", "An instability that the Fermi surface causes between the calculated wavevectors could be missed, as could a weak one to a uniform strain.", "The Debye temperature is that of a Debye spectrum with the same mean frequency, and can lie far from the usual one, which rests on the sound waves.", "The dispersion's lines are in the reciprocal axes of the conventional cell, and run from Γ up to the wave that doubles the primitive cell. A point with * is interpolated, which is least sure for the lowest branches, and can make a real mode imaginary. Only the lowest and the highest modes are listed, and … stands for the rest.", "Wavevectors q are in the reciprocal axes of the conventional cell.", "The values leave out spin–orbit coupling."], "caution": "Some of these results are doubtful; see the notes after them.", "structure": {"cell": {"a": 7.8, "c": 35.605}, "sites": [["Ba", "6c", 0, 0, 0.3603], ["Ta", "3a", 0, 0, 0], ["Ta", "6c", 0, 0, 0.1389], ["Ta", "18f", 0.0233, 0.2147, 0.5324], ["Ta", "18f", 0.0696, 0.4741, 0.401], ["O", "6c", 0, 0, 0.2377], ["O", "18f", 0.0104, 0.2146, 0.0317], ["O", "18f", 0.0297, 0.2352, 0.4314], ["O", "18f", 0.0589, 0.2337, 0.293], ["O", "18f", 0.06, 0.2364, 0.8958], ["O", "18f", 0.0724, 0.2381, 0.1668]], "relaxed_in": "r²SCAN", "starting_structure": "a measured one from the Crystallography Open Database"}, "values": {"has_imaginary_modes": false, "highest_frequency_cm-1": 886, "optical_frequencies_at_gamma_cm-1": [49, 49, 56, 56, 64, 64, 75, 85, 87, 94, 94, 101, 107, 107, 114, 120, 120, 124, 124, 124, 126, 132, 132, 140, 140, 140, 153, 153, 153, 157, 157, 180, 189, 189, 189, 198, 198, 198, 198, 206, 217, 217, 221, 222, 225, 225, 235, 235, 235, 235, 241, 241, 241, 243, 243, 246, 252, 271, 271, 271, 279, 279, 281, 296, 296, 297, 297, 300, 304, 305, 305, 311, 329, 330, 335, 335, 347, 353, 353, 362, 378, 378, 389, 389, 390, 394, 394, 395, 400, 400, 404, 404, 407, 408, 438, 440, 448, 451, 451, 451, 451, 461, 461, 468, 477, 477, 485, 494, 510, 510, 511, 511, 512, 521, 549, 549, 560, 560, 571, 575, 590, 590, 590, 594, 599, 599, 620, 620, 620, 637, 637, 674, 696, 696, 705, 705, 721, 773, 773, 774, 783, 783, 790, 886], "frequencies_at_zone_boundary_cm-1": {"q = (0, 0, 3/2)": [32, 32, 43, 43, 54, 55, 55, 58, 58, 67, 77, 90, 95, 98, 98, 101, 109, 109, 113, 113, 115, 125, 125, 136, 136, 139, 139, 140, 145, 145, 146, 164, 165, 165, 166, 187, 187, 189, 197, 197, 197, 197, 208, 218, 220, 220, 221, 221, 221, 232, 232, 237, 238, 238, 242, 242, 243, 243, 246, 247, 269, 269, 275, 280, 280, 281, 293, 293, 296, 297, 297, 311, 314, 314, 316, 318, 326, 326, 333, 344, 355, 355, 360, 381, 381, 385, 385, 389, 394, 395, 395, 399, 399, 405, 405, 405, 409, 438, 439, 450, 450, 453, 453, 456, 463, 463, 470, 475, 475, 486, 490, 500, 506, 506, 514, 514, 526, 547, 547, 562, 564, 564, 584, 587, 588, 588, 593, 599, 599, 619, 622, 622, 634, 634, 656, 696, 696, 705, 705, 747, 773, 773, 779, 780, 782, 782, 886], "q = (0, 1/2, 1)": [44, 52, 53, 56, 56, 62, 69, 70, 72, 75, 82, 83, 88, 95, 102, 102, 106, 107, 107, 114, 118, 122, 128, 134, 136, 137, 141, 142, 146, 156, 157, 161, 166, 166, 168, 172, 179, 193, 194, 198, 200, 202, 207, 210, 216, 219, 222, 226, 228, 228, 232, 233, 234, 236, 238, 242, 244, 246, 248, 248, 266, 266, 272, 276, 278, 282, 283, 288, 290, 298, 301, 310, 313, 319, 326, 328, 330, 340, 349, 354, 356, 359, 365, 366, 377, 378, 383, 387, 388, 390, 401, 402, 404, 407, 407, 417, 423, 427, 435, 442, 448, 448, 454, 457, 463, 463, 470, 473, 482, 492, 495, 496, 498, 505, 506, 514, 516, 546, 553, 560, 560, 577, 582, 586, 588, 589, 596, 600, 608, 609, 620, 623, 628, 633, 666, 676, 695, 704, 715, 746, 764, 774, 775, 780, 786, 790, 878], "q = (1/2, 0, 1/2)": [44, 50, 55, 55, 57, 66, 67, 72, 73, 77, 79, 86, 88, 93, 98, 102, 105, 110, 110, 115, 118, 119, 122, 134, 135, 138, 142, 148, 148, 150, 156, 164, 165, 167, 173, 173, 175, 194, 195, 196, 200, 204, 204, 210, 214, 217, 223, 226, 227, 229, 232, 232, 234, 236, 238, 244, 244, 246, 248, 248, 267, 270, 272, 273, 278, 282, 285, 290, 291, 298, 301, 307, 316, 318, 318, 329, 334, 338, 350, 354, 355, 356, 364, 366, 376, 378, 385, 387, 391, 391, 398, 401, 404, 408, 411, 419, 423, 430, 436, 444, 445, 448, 452, 454, 460, 462, 469, 473, 483, 490, 494, 498, 501, 504, 508, 508, 519, 548, 551, 560, 562, 575, 582, 582, 588, 588, 598, 601, 603, 611, 619, 624, 631, 634, 664, 686, 696, 705, 705, 746, 765, 771, 776, 779, 784, 795, 878]}, "dispersion_cm-1": {"(ζ, 0, 0)": {"ζ = 0": [0, 0, 0, 49, 49, 56, 56, 64, 64, 75, 85, 87, 94, 94, 101, 107, 107, 114, 120, 120, 124, 124, 124, 126, "…", 773, 773, 774, 783, 783, 790, 886], "ζ = 3/4*": [39, 41, 50, 51, 53, 58, 60, 62, 73, 76, 81, 87, 93, 94, 97, "…", 776, 779, 785, 789, 882], "ζ = 3/2": [44, 52, 53, 56, 56, 62, 69, 70, 72, 75, 82, 83, 88, 95, 102, "…", 775, 780, 786, 790, 878]}, "(ζ, ζ, 0)": {"ζ = 0": [0, 0, 0, 49, 49, 56, 56, 64, 64, 75, 85, 87, 94, 94, 101, 107, 107, 114, 120, 120, 124, 124, 124, 126, "…", 773, 773, 774, 783, 783, 790, 886], "ζ = 1/3*": [50, 53, 55, 55, 61, 67, 69, 72, 74, 75, 77, 80, 93, 94, 98, "…", 780, 782, 784, 793, 877], "ζ = 1/2": [44, 52, 53, 56, 56, 62, 69, 70, 72, 75, 82, 83, 88, 95, 102, "…", 775, 780, 786, 790, 878]}, "(0, 0, ζ)": {"ζ = 0": [0, 0, 0, 49, 49, 56, 56, 64, 64, 75, 85, 87, 94, 94, 101, 107, 107, 114, 120, 120, 124, 124, 124, 126, "…", 773, 773, 774, 783, 783, 790, 886], "ζ = 3/4*": [20, 20, 32, 47, 47, 56, 56, 61, 61, 74, 80, 90, 96, 96, 98, 106, 108, 108, 115, 117, 117, 125, 125, "…", 773, 773, 775, 782, 782, 787, 886], "ζ = 3/2": [32, 32, 43, 43, 54, 55, 55, 58, 58, 67, 77, 90, 95, 98, 98, 101, 109, 109, 113, 113, 115, 125, 125, "…", 773, 773, 779, 780, 782, 782, 886]}}, "density_of_states": {"bin_width_cm-1": 50, "percent_of_modes": [2, 9, 10, 8, 13, 7, 6, 8, 7, 7, 4, 7, 4, 2, 2, 4, 0, 1]}, "mean_frequency_cm-1": 348, "mean_frequency_by_element_cm-1": {"Ba": 70, "Ta": 177, "O": 446}, "debye_temperature_of_the_mean_frequency_K": 668, "widest_gap_cm-1": 82, "branch_groups": [{"branches": 60, "range_cm-1": [0, 253], "kinetic_energy_percent": {"Ta": 66, "O": 24}}, {"branches": 57, "range_cm-1": [264, 526], "kinetic_energy_percent": {"O": 92}}, {"branches": 17, "range_cm-1": [545, 637], "kinetic_energy_percent": {"O": 98}}, {"branches": 6, "range_cm-1": [656, 749], "kinetic_energy_percent": {"O": 98}}, {"branches": 6, "range_cm-1": [763, 795], "kinetic_energy_percent": {"O": 99}}, {"branches": 1, "range_cm-1": [877, 886], "kinetic_energy_percent": {"O": 99}}], "zero_point_energy_meV_per_atom": 64.8, "vibrational_free_energy_meV_per_atom": {"50 K": 65, "100 K": 63, "200 K": 53, "298 K": 35, "600 K": -55, "1000 K": -230}, "vibrational_entropy_J_per_K_mol_atoms": {"50 K": 1.7, "100 K": 5.6, "200 K": 13.7, "298 K": 20.7, "600 K": 35.7, "1000 K": 47.9}, "isochoric_heat_capacity_J_per_K_mol_atoms": {"50 K": 3.3, "100 K": 8.2, "200 K": 15.4, "298 K": 19.2, "600 K": 23.2, "1000 K": 24.3}, "isochoric_specific_heat_at_298_K_J_per_g_K": 0.269, "mean_on_site_force_constant_N_per_m": {"Ba": 50, "Ta": 441, "O": 216}, "rms_displacement_along_one_axis_at_298_K_Å": {"Ba": 0.118, "Ta": 0.057, "O": 0.076}, "rms_displacement_along_one_axis_at_0_K_Å": {"Ba": 0.044, "Ta": 0.027, "O": 0.054}, "rms_displacement_by_axis_at_298_K_Å": {"Ba": {"c": 0.094, "perpendicular to c": 0.129}, "Ta": {"c": 0.06, "perpendicular to c": 0.056}, "O": {"c": 0.076, "perpendicular to c": 0.075}}}, "ground_state": {"method": "r²SCAN", "program": "dft", "energy_above_hull_meV_per_atom": 0, "magnetic_order": "none"}, "notes_on_the_results": {"notes": ["The zone's boundary is listed only where a wave doubles the cell. The softest mode there has 82% of its kinetic energy on Ta and 13% on O, and moves the atoms mostly perpendicular to c.", "It's calculated as a metal, without LO–TO splitting, so if the real crystal has a gap, the top of each band of modes may be too low.", "The remaining notes are on the crystal's structure and ground state.", "The ground state's Fermi level lies less than 0.1 eV above a gap of about 1.4 eV, with 1 electron between them for every 49 atoms."]}, "run_times": {"this_property": ["r²SCAN single point, 226 runs: from 44 s (49 atoms, 128 k-points) to 10 min (98 atoms, 64 k-points) on 16 vCPUs (AMD EPYC), summing to 15 h.", "phonopy, phonon spectrum and thermal properties from given force constants (49 atoms): 6 s on 4 vCPUs (Intel Xeon).", "phonopy, phonon density of states from given force constants (49 atoms): 3 s on 4 vCPUs (Intel Xeon).", "phonopy, phonon dispersion from given force constants (49 atoms): 1 s on 4 vCPUs (Intel Xeon).", "Together these used 241 vCPU-hours."]}}